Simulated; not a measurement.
{"formula": "Tb2Cu2In", "space_group": "P4/mbm", "property": "surface energy and work function", "of": {"face": "(2 0 1)", "termination": "Cu, with Tb at 0.23 Å beneath it as cut"}, "method": {"name": "r²SCAN on a slab", "program": "our DFT code", "known_error": "In our r²SCAN tests, work functions were 0.2 eV too low on average and up to 0.7 (37 faces of 16 crystals), and five elements' mean surface energies within 21% of measurement; compounds' are untested."}, "notes": ["The surface stress is rough: in our test on one face of a metal, it went from 0.8 to 1.9 N/m with the mesh and the thickness.", "The cut breaks 15.1 Tb–Cu (2.88 to 2.91 Å), 10.1 Tb–In (3.34 Å), 7.5 Tb–Tb (3.70 to 3.72 Å), 5.0 Cu–In (3.00 Å) and 2.5 In–In (3.72 Å) bonds per nm², for the two new faces together.", "The slab is bare and stoichiometric. A learned potential (PET-OMat) chose its cut and starting positions, from which r²SCAN relaxed it. A reconstruction may have been missed, and no other thickness was tried.", "The remaining notes are on the crystal's structure and ground state.", "Tb is calculated as trivalent, with its 4f electrons held in the core, so their moment and levels are left out. Its PAW file is pslibrary's, regenerated with an added f projector that was set by agreement with VASP."], "structure": {"cell": {"a": 7.516, "c": 3.723}, "sites": [["Tb", "4g", 0.1739, 0.6739, 0], ["Cu", "4h", 0.3808, 0.8808, 0.5], ["In", "2b", 0, 0, 0.5]], "relaxed_in": "r²SCAN", "starting_structure": "a calculated one from the Materials Project", "slab": {"atoms": 40, "thickness_A": 10.6, "surface_cell": {"a": 7.52, "b": 10.58, "gamma": 90.0}}}, "values": {"surface_energy_J_per_m2": 1.13, "work_function_eV": 3.46, "tensile_surface_stress_averaged_over_directions_N_per_m": 0.8, "outer_atoms_move_out_from_slab_middle_A": {"Cu": -0.23}}, "ground_state": {"method": "r²SCAN", "program": "our DFT code", "energy_above_hull_meV_per_atom": 0, "magnetic_order_without_4f_moments": "none"}, "run_times": {"this_property": ["The learned potential PET-OMat, first guess at the structure, which DFT may not use (10 atoms): 9 s on 4 vCPUs (Intel Xeon).", "The learned potential PET-OMat, screening and relaxations of candidate slabs, 3 runs (at most 112 atoms): from 28 s (1 face) to 3.0 min (10 faces) on 16 vCPUs, summing to 4.3 min.", "Our DFT code, r²SCAN relaxation in a fixed cell, 5 runs (cell with vacuum): from 52 s (20 atoms, 50 k-points, 5 steps) to 6.5 min (60 atoms, 20 k-points, 5 steps) on 16 vCPUs (Intel Xeon), summing to 14 min.", "Our DFT code, r²SCAN single point, 9 runs: from 17 s (10 atoms, 1,170 k-points) to 6.8 min (60 atoms, 45 k-points, cell with vacuum) on 16 vCPUs, summing to 16 min.", "Together these used 8.9 vCPU-hours.", "These runs were for 5 cuts of its faces together."]}}